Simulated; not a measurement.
{"formula": "Ba2Pt6ZnSn", "space_group": "C2/m", "property": "Bader charges", "method": {"name": "r²SCAN, with Bader's analysis of the density", "program": "our DFT code", "known_error": "In our tests on over 100 crystals, our DFT code's and VASP's mean charges of an element differed by 0.01 e in the median, and by about 0.3 e at most, in perchlorates, where our DFT code's match a calculation with all the electrons."}, "notes": ["Sites are numbered by element in the order of the structure's list, and are given only where an element's atoms differ by 0.05 e or more.", "A Bader charge is not an oxidation state: in a salt it's usually smaller, and in an alloy it also counts how the atoms share the space.", "Our own script averages the atoms' charges, and gives any maximum of the density on a bond between two like atoms of a non-metal or metalloid to those atoms.", "Electrons between the atoms, as in an electride, count as an atom's unless the density has a maximum there.", "The values leave out spin–orbit coupling."], "values": {"mean_charges_e": {"Ba": 1.38, "Pt": -0.66, "Zn": 0.45, "Sn": 0.76}, "charges_of_unlike_sites_e": {"Pt1": -0.57, "Pt2": -0.71}, "mean_basin_volumes_Å3": {"Ba": 25.9, "Pt": 24.0, "Zn": 14.0, "Sn": 19.6}}, "structure": {"cell": {"a": 12.706, "b": 5.596, "c": 8.709, "beta": 132.21}, "sites": [["Ba", "4i", 0.2594, 0, 0.7075], ["Pt", "4i", 0.2469, 0, 0.1012], ["Pt", "8j", 0.0257, 0.2414, 0.7753], ["Zn", "2a", 0, 0, 0], ["Sn", "2d", 0, 0.5, 0.5]], "relaxed_in": "r²SCAN", "starting_structure": "a calculated one from the Alexandria database"}, "ground_state": {"method": "r²SCAN", "program": "our DFT code", "energy_above_hull_meV_per_atom": 80, "magnetic_order": "none"}, "run_times": {"this_property": ["Our DFT code, r²SCAN single point with Bader charges (10 atoms, 384 k-points): 18 s on 16 vCPUs (Intel Xeon)."]}}